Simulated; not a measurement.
{"formula": "Cs2NaYCl6", "space_group": "Fm-3m", "property": "refractive index and optical absorption", "method": {"name": "r²SCAN+rVV10 by independent particles, moved to HSE06's gap, without excitons, local fields, phonons or spin–orbit coupling", "program": "dft", "known_error": "In our tests on 54 crystals with direct gaps over 1.2 eV, it missed the refractive index measured below the gap by 3% on average, while Abbe numbers were about a quarter too high, and absorption near the edge was often only half the measured."}, "notes": ["The onsets rest on HSE06's gap, which is too narrow in such halides, and leave out excitons, which lower a real edge and so take back part of that error. In our tests on five, that gap lay from 1.5 eV under the measured edge of absorption to 0.3 above it.", "The remaining notes are on the crystal's structure and ground state.", "The gap of a halide in r²SCAN+rVV10 is typically 25 to 35% too narrow, by our tests."], "structure": {"cell": {"a": 10.64}, "sites": [["Cs", "8c", 0.25, 0.25, 0.25], ["Na", "4a", 0, 0, 0], ["Y", "4b", 0.5, 0.5, 0.5], ["Cl", "24e", 0.254, 0, 0]], "relaxed_in": "r²SCAN+rVV10", "starting_structure": "a measured one from the Crystallography Open Database"}, "values": {"refractive_index_at_long_wavelengths": 1.67, "electronic_permittivity": 2.8, "refractive_index_at_589_nm": 1.7, "abbe_number": 46, "onset_of_direct_absorption_at_1_per_μm_eV": 6.69, "onset_above_band_gap_eV": 0.17, "onset_of_direct_absorption_at_10_per_μm_eV": 6.84, "direct_absorption_at_589_nm_per_μm": 0, "efficiency_of_an_ideal_solar_cell_0.5_μm_thick_by_direct_absorption_percent": 0.0}, "ground_state": {"method": "r²SCAN+rVV10", "program": "dft", "energy_above_hull_meV_per_atom": 0, "magnetic_order": "none"}, "notes_on_the_results": {"notes": ["Every transition is moved up by 0.92 eV, which makes the least direct gap 6.51 eV, as in HSE06. That is also its band gap.", "The transition across r²SCAN+rVV10's least direct gap, at Γ, is forbidden or nearly so: its Kane energy 2|p|²/m is under 0.01 eV. The first transition at that point whose mean Kane energy is 1 eV or more lies 0.22 eV higher.", "Up to 14 eV, the mean ε₂, smoothed, has peaks of 4.1 at 7.2 eV, 5.0 at 9.6 eV and 3.9 at 10.2 eV."]}, "run_times": {"this_property": ["HSE06 single point with band energies (10 atoms, 16 k-points, bands at 2 k-points): 13 s on 16 vCPUs (Intel Xeon).", "r²SCAN+rVV10 single point with independent-particle optics, 2 runs (10 atoms, 4×4×4 k-mesh): 15 s (1 k-point for the optics, 38 empty bands) and 88 s (63 empty bands) on 4 vCPUs (AMD EPYC).", "Together these used 10 vCPU-minutes."]}}